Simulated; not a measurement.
{"formula": "Cs2Ag2MgBr6", "space_group": "R-3m", "property": "orbital make-up of the electronic states", "method": {"name": "r²SCAN+rVV10, with Löwdin's projections of the states", "program": "our DFT code", "known_error": "In our tests on 61 crystals, our DFT code and VASP agreed within 0.05 eV on a centre and 1 point on a share nine times in ten, but another choice of orbitals often changes a share by 10 to 60% of itself, and typically moves a centre by 0.1 eV, or by 0.3 for an early metal's d and 0.7 for a metal's p."}, "notes": ["Our DFT code projects the states on free atoms' orbitals, made orthogonal by Löwdin's method, and our own script averages over energy, so counts and shares are approximate.", "A shell's centre is the mean energy of the middle 80% of its filled states, over all its element's atoms, and its marks are the means around their 10% and 90% points. Its count includes its share of the bonds, so a formally empty shell has one too.", "Energies are from the valence-band top, and states are counted down to −12 eV, or −17 for Cs 5p and Br 4p. A shell may have gaps between its marks, so its centre is a mean and needn't be a level. Weight in a distant band can pull a mark far out, and the centre too.", "The shares of the highest filled and the lowest empty state are means over any states that are degenerate with them. Those within 0.3 eV can differ, since a flatter band nearby can outweigh that state.", "The empty d shell of Cs isn't projected on, so the other atoms' shares take in part of that weight.", "These states are calculated without spin–orbit coupling, which would split Br 4p and Cs 5p.", "The remaining notes are on the crystal's structure and ground state.", "r²SCAN+rVV10 puts Cu's and Ag's filled d levels too high, so such a compound's gap is typically 1 to 2 eV too narrow, and can close."], "caution": "Some of these results are doubtful; see the notes after them.", "structure": {"cell": {"a": 8.053, "c": 19.495}, "sites": [["Cs", "6c", 0, 0, 0.241], ["Ag", "6c", 0, 0, 0.4263], ["Mg", "3a", 0, 0, 0], ["Br", "18h", 0.1494, 0.8506, 0.0849]], "relaxed_in": "r²SCAN+rVV10", "starting_structure": "a calculated one from the Alexandria database"}, "values": {"filled_shells": {"Cs 5p": {"electrons_per_atom": 6.0, "centre_eV": -7.2, "lower_mark_eV": -7.3, "upper_mark_eV": -7.1}, "Ag 4d": {"electrons_per_atom": 9.9, "centre_eV": -2.5, "lower_mark_eV": -3.6, "upper_mark_eV": -0.7}, "Br 4p": {"electrons_per_atom": 5.7, "centre_eV": -1.74, "lower_mark_eV": -3.7, "upper_mark_eV": -0.4}}, "shares_within_0.3_eV_of_the_valence_band_top_percent": {"Br 4p": 72, "Ag 4d": 26, "the rest": 2}, "shares_within_0.3_eV_of_the_conduction_band_bottom_percent": {"Br 4p": 9, "Ag 4d": 3, "the rest": 89}, "shares_of_the_highest_filled_state_percent": {"Br 4p": 73, "Ag 4d": 26, "the rest": 1}, "shares_of_the_lowest_empty_state_percent": {"Br 4p": 5, "Ag 4d": 3, "the rest": 92}}, "ground_state": {"method": "r²SCAN+rVV10", "program": "our DFT code", "energy_above_hull_meV_per_atom": 74, "magnetic_order": "none"}, "notes_on_the_results": {"notes": ["The highest energy at which Cs 5p holds most of the states is −7.13 eV, and the next band begins 2.40 eV above that.", "The rest of the states lies in shells that aren't named, such as most elements' outer s, or in no orbital, as between the atoms. At the conduction-band bottom it is so large that the named shells are a poor description. Most metals' empty p shells aren't projected on, so their neighbours' counts and shares take in part of that weight."]}, "run_times": {"this_property": ["Our DFT code, r²SCAN+rVV10 single point with density of states (11 atoms, 4×4×4 k-mesh, 9×9×9 k-mesh for the density of states): 20 s on 16 vCPUs (Intel Xeon)."]}}